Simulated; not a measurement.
{"material": "amorphous Al₀.₇Ti₀.₃O₁.₆₅ on 4H-SiC", "family": "amorphous insulators on GaN and silicon carbide", "design": {"channel": "4H-SiC", "host": "Al", "guest": "Ti", "share": 0.3, "nitrogen": 0}, "what": "one cell of amorphous Al₀.₇Ti₀.₃O₁.₆₅", "formula": "Al30Ti13O71", "method": "Quenched from the melt with the learned potential PET-MAD, which also gave the vibrations, and relaxed with its cell in r²SCAN (our DFT code). The gap with vibrations is from one snapshot, so its difference from the gap at rest is noisy. A gap is at Γ. It passes over one filled level for every 20 anions, and up to as many empty ones that are spread over fewer than ten atoms. The optical permittivity is from r²SCAN in VASP.", "check_against_measurements": {"summary": "Barriers for holes were compared with 18 photoemission values from three groups, mostly of simple oxides on GaN. A change of insulator within one group's values was 0.63 eV off, against 1.03 eV for predicting no change, but among the metal oxides alone it was hardly better than predicting no change. Barriers for electrons failed the same check (1.6 eV off, no better than no change), and oxynitrides, the interface's own dipole and the other properties are unchecked.", "properties": {"barrier for holes": {"bar": "missed, with an error in a change of 0.63 eV, where 0.5 was allowed and predicting no change gives 1.03", "least_change_taken_as_resolved": "0.65 eV"}}, "failed": {"barrier for electrons": "an error in a change of 1.63 eV, against a bar of 0.50 and 1.60 for predicting no change"}}, "known_limit": "Against 12 measured cases on GaN and SiC, ten of this method's conduction edges were within about 0.8 eV, as often high as low. MgO's was about 3 eV too low, and that of an oxide of Al and Ti 1.5 eV too high. So a change in the barrier for electrons between insulators was no better than predicting none.", "caveats": ["By our own rule, a cell is partly crystallised if its cations' strongest Bragg peak is over half a perfect crystal's. Glassy ones have 0.15 to 0.4 of it, and some lie between.", "The hybrid's gaps of these glasses can miss those of real films by about 2 eV either way. Silica's is 9.9 eV against a measured 8.9 (Afanas'ev and Stesmans, 2000), and MgO's barriers on GaN are 2.3 eV for holes and 0.1 for electrons, against a measured 1.2 and 2.8 (Supardan and colleagues, 2019)."], "quench_ps": 15.0, "partly_crystallised": false, "density_g_cm3": 3.197, "optical_permittivity_zz": 3.33, "gap_ev": {"r2scan": 3.371, "hse06": 4.678, "dielectric_dependent_pbe0": 5.969, "dielectric_dependent_pbe0_with_vibrations": 5.902}, "cations": {"Al": {"anions_around": 4.5, "median_bond_angstrom": 1.803}, "Ti": {"anions_around": 5.385, "median_bond_angstrom": 1.963}}, "largest_force_left_ev_angstrom": 0.045, "structure_from_learned_potential": {"lattice_angstrom": [[11.033, 0.0, 0.0], [0.0, 11.033, 0.0], [0.0, 0.0, 11.033]], "sites_fractional": [["Ti", 0.4738, 0.3118, 0.9773], ["Al", 0.755, 0.8446, 0.9853], ["Al", 0.0137, 0.3354, 0.0022], ["Al", 0.0272, 0.6179, 0.3339], ["Al", 0.9216, 0.9442, 0.1557], ["O", 0.7241, 0.1025, 0.3757], ["O", 0.4804, 0.4818, 0.3073], ["O", 0.6725, 0.5116, 0.8969], ["Al", 0.5695, 0.4975, 0.7704], ["O", 0.3291, 0.0235, 0.013], ["O", 0.2917, 0.7493, 0.6381], ["O", 0.3457, 0.8819, 0.4399], ["Al", 0.806, 0.1633, 0.7226], ["O", 0.8958, 0.4623, 0.5894], ["O", 0.4557, 0.0959, 0.5651], ["O", 0.413, 0.2395, 0.1296], ["O", 0.5316, 0.6984, 0.5124], ["O", 0.6656, 0.6324, 0.3379], ["O", 0.1168, 0.2886, 0.5513], ["Al", 0.188, 0.9528, 0.0525], ["O", 0.0698, 0.8871, 0.5734], ["Al", 0.6463, 0.4559, 0.2989], ["Al", 0.7759, 0.7308, 0.2504], ["Al", 0.8422, 0.0802, 0.4769], ["O", 0.8864, 0.851, 0.2832], ["O", 0.0932, 0.5589, 0.6031], ["Ti", 0.2224, 0.9037, 0.5753], ["O", 0.7802, 0.0248, 0.1444], ["O", 0.911, 0.6082, 0.9796], ["Al", 0.1156, 0.3758, 0.2632], ["O", 0.5559, 0.0461, 0.1409], ["Ti", 0.4891, 0.2057, 0.6781], ["Al", 0.5432, 0.7427, 0.3564], ["O", 0.7204, 0.7302, 0.0929], ["O", 0.7759, 0.3156, 0.7614], ["O", 0.1089, 0.2201, 0.2763], ["O", 0.4214, 0.8821, 0.7983], ["Ti", 0.1207, 0.0709, 0.3191], ["O", 0.1038, 0.4211, 0.9004], ["Ti", 0.327, 0.551, 0.348], ["O", 0.4063, 0.7064, 0.2702], ["Al", 0.0445, 0.0983, 0.8623], ["O", 0.9042, 0.6183, 0.2303], ["Al", 0.4236, 0.3285, 0.2657], ["Al", 0.0412, 0.4189, 0.5348], ["O", 0.6562, 0.0995, 0.7233], ["O", 0.6164, 0.858, 0.6815], ["O", 0.8386, 0.9283, 0.5442], ["O", 0.1198, 0.8754, 0.3529], ["Al", 0.1886, 0.5609, 0.9144], ["Al", 0.9695, 0.8687, 0.4368], ["O", 0.6609, 0.97, 0.941], ["O", 0.942, 0.7298, 0.7148], ["O", 0.5183, 0.3508, 0.8079], ["O", 0.6481, 0.2388, 0.9839], ["O", 0.8359, 0.207, 0.5703], ["Al", 0.3555, 0.6935, 0.0978], ["Ti", 0.5743, 0.1918, 0.4202], ["O", 0.1869, 0.6573, 0.3119], ["O", 0.651, 0.4951, 0.6398], ["O", 0.258, 0.8217, 0.1223], ["O", 0.2528, 0.0213, 0.6902], ["O", 0.7748, 0.6846, 0.5751], ["O", 0.3191, 0.5383, 0.5048], ["O", 0.0733, 0.9971, 0.1579], ["Ti", 0.9581, 0.7315, 0.893], ["O", 0.6039, 0.2757, 0.566], ["O", 0.2171, 0.0742, 0.4769], ["Al", 0.7381, 0.357, 0.9084], ["Al", 0.6506, 0.0001, 0.2704], ["Al", 0.3134, 0.0042, 0.8439], ["O", 0.6481, 0.8439, 0.2938], ["O", 0.27, 0.5778, 0.045], ["O", 0.3293, 0.2685, 0.6697], ["O", 0.5959, 0.2967, 0.2889], ["O", 0.9744, 0.0423, 0.3956], ["O", 0.1158, 0.6986, 0.8846], ["Al", 0.2021, 0.1726, 0.6155], ["Ti", 0.26, 0.8264, 0.3003], ["Al", 0.3734, 0.0566, 0.4173], ["Ti", 0.793, 0.816, 0.67], ["O", 0.4021, 0.221, 0.3827], ["O", 0.4981, 0.6916, 0.0319], ["O", 0.7773, 0.7879, 0.8406], ["Ti", 0.2272, 0.338, 0.8012], ["O", 0.2983, 0.023, 0.2592], ["O", 0.7157, 0.4932, 0.1534], ["O", 0.0283, 0.1835, 0.992], ["O", 0.2662, 0.5125, 0.7736], ["O", 0.9059, 0.0685, 0.7933], ["O", 0.9688, 0.7026, 0.4541], ["Al", 0.7541, 0.3702, 0.5896], ["Al", 0.6643, 0.5877, 0.5078], ["Al", 0.243, 0.5927, 0.6359], ["Ti", 0.4661, 0.7613, 0.6726], ["O", 0.5212, 0.0326, 0.3619], ["O", 0.5003, 0.4506, 0.0449], ["O", 0.0277, 0.4225, 0.1398], ["O", 0.7204, 0.445, 0.4391], ["O", 0.9144, 0.8637, 0.0148], ["O", 0.3138, 0.2981, 0.9251], ["O", 0.1485, 0.9747, 0.8979], ["Al", 0.884, 0.5098, 0.1079], ["Al", 0.6726, 0.0939, 0.0451], ["O", 0.272, 0.409, 0.2723], ["O", 0.4503, 0.1035, 0.8225], ["Al", 0.9397, 0.6226, 0.5953], ["Ti", 0.6189, 0.5847, 0.04], ["Al", 0.4006, 0.0805, 0.143], ["Ti", 0.5714, 0.9795, 0.7967], ["O", 0.4873, 0.633, 0.7577], ["O", 0.0482, 0.4635, 0.3785], ["O", 0.1318, 0.1993, 0.7681], ["O", 0.8603, 0.3791, 0.0025]]}, "structure_after_r2scan": {"lattice_angstrom": [[11.038, -0.005, -0.0], [-0.005, 10.961, 0.046], [-0.0, 0.046, 11.025]], "sites_fractional": [["Ti", 0.4725, 0.313, 0.9776], ["Al", 0.7559, 0.8446, 0.9846], ["Al", 0.0135, 0.3345, 0.0031], ["Al", 0.0286, 0.6191, 0.3339], ["Al", 0.9219, 0.9461, 0.1552], ["O", 0.7269, 0.1063, 0.3737], ["O", 0.4814, 0.4831, 0.3074], ["O", 0.6713, 0.5126, 0.8962], ["Al", 0.5679, 0.4984, 0.7702], ["O", 0.3279, 0.0229, 0.012], ["O", 0.2897, 0.7489, 0.6344], ["O", 0.351, 0.8807, 0.4392], ["Al", 0.8041, 0.1625, 0.7238], ["O", 0.8955, 0.4604, 0.589], ["O", 0.4541, 0.0936, 0.5671], ["O", 0.4113, 0.2393, 0.1298], ["O", 0.5316, 0.697, 0.5115], ["O", 0.6664, 0.6326, 0.3374], ["O", 0.1121, 0.2833, 0.5497], ["Al", 0.1874, 0.9517, 0.0524], ["O", 0.0653, 0.8888, 0.5782], ["Al", 0.6475, 0.4574, 0.2981], ["Al", 0.7772, 0.7318, 0.2508], ["Al", 0.8429, 0.0816, 0.4765], ["O", 0.8889, 0.8516, 0.2835], ["O", 0.0932, 0.5561, 0.6035], ["Ti", 0.2182, 0.9035, 0.571], ["O", 0.7807, 0.0271, 0.1445], ["O", 0.9119, 0.6103, 0.9796], ["Al", 0.1171, 0.3768, 0.263], ["O", 0.5553, 0.0455, 0.1409], ["Ti", 0.4875, 0.2048, 0.6781], ["Al", 0.5444, 0.7443, 0.3566], ["O", 0.7207, 0.7311, 0.0937], ["O", 0.7744, 0.3152, 0.7627], ["O", 0.1135, 0.22, 0.2733], ["O", 0.4197, 0.8808, 0.7965], ["Ti", 0.1229, 0.0705, 0.3191], ["O", 0.1037, 0.4206, 0.9006], ["Ti", 0.3286, 0.5505, 0.3495], ["O", 0.4079, 0.7076, 0.2691], ["Al", 0.0425, 0.0975, 0.8631], ["O", 0.9055, 0.6192, 0.2306], ["Al", 0.4246, 0.3297, 0.2637], ["Al", 0.0402, 0.4165, 0.5348], ["O", 0.6538, 0.1004, 0.725], ["O", 0.6151, 0.8571, 0.681], ["O", 0.8365, 0.9286, 0.5433], ["O", 0.1246, 0.8766, 0.3626], ["Al", 0.1884, 0.561, 0.9137], ["Al", 0.9696, 0.8696, 0.4382], ["O", 0.6598, 0.9693, 0.9414], ["O", 0.9402, 0.7276, 0.7148], ["O", 0.5149, 0.352, 0.809], ["O", 0.6466, 0.2396, 0.9835], ["O", 0.8342, 0.207, 0.5715], ["Al", 0.3557, 0.6935, 0.0969], ["Ti", 0.5767, 0.195, 0.4188], ["O", 0.1886, 0.6582, 0.3125], ["O", 0.6504, 0.495, 0.6405], ["O", 0.2581, 0.8212, 0.1236], ["O", 0.2505, 0.0188, 0.6883], ["O", 0.7755, 0.6839, 0.5735], ["O", 0.3194, 0.5347, 0.5061], ["O", 0.0751, 0.9941, 0.1602], ["Ti", 0.9604, 0.7331, 0.8919], ["O", 0.6026, 0.2754, 0.5668], ["O", 0.2192, 0.0746, 0.4756], ["Al", 0.7381, 0.358, 0.9096], ["Al", 0.6522, 0.0027, 0.2704], ["Al", 0.311, 0.0022, 0.8423], ["O", 0.6503, 0.8455, 0.2946], ["O", 0.2702, 0.5774, 0.0441], ["O", 0.3271, 0.2689, 0.669], ["O", 0.5963, 0.298, 0.2849], ["O", 0.9754, 0.0437, 0.396], ["O", 0.118, 0.7007, 0.8822], ["Al", 0.2017, 0.1714, 0.6157], ["Ti", 0.2631, 0.8266, 0.3016], ["Al", 0.376, 0.0567, 0.4179], ["Ti", 0.792, 0.8148, 0.6701], ["O", 0.4049, 0.2227, 0.3831], ["O", 0.4979, 0.6933, 0.0298], ["O", 0.7767, 0.7885, 0.8403], ["Ti", 0.2277, 0.337, 0.8019], ["O", 0.301, 0.0223, 0.2601], ["O", 0.7172, 0.494, 0.1529], ["O", 0.0262, 0.1812, 0.9934], ["O", 0.2664, 0.5122, 0.7741], ["O", 0.9042, 0.0668, 0.7942], ["O", 0.971, 0.7029, 0.4547], ["Al", 0.7532, 0.3697, 0.5911], ["Al", 0.6641, 0.587, 0.5076], ["Al", 0.2427, 0.5916, 0.6355], ["Ti", 0.4644, 0.7622, 0.669], ["O", 0.5246, 0.035, 0.3641], ["O", 0.5016, 0.4509, 0.0482], ["O", 0.0284, 0.4226, 0.1396], ["O", 0.7189, 0.4431, 0.4395], ["O", 0.9146, 0.8657, 0.0148], ["O", 0.3119, 0.2969, 0.9282], ["O", 0.1469, 0.9734, 0.898], ["Al", 0.8847, 0.5106, 0.1081], ["Al", 0.6717, 0.0936, 0.0446], ["O", 0.2734, 0.4099, 0.271], ["O", 0.448, 0.1022, 0.8224], ["Al", 0.9396, 0.6209, 0.5951], ["Ti", 0.6192, 0.5864, 0.0397], ["Al", 0.4002, 0.0798, 0.1411], ["Ti", 0.5697, 0.9776, 0.797], ["O", 0.4836, 0.6329, 0.7558], ["O", 0.0489, 0.4632, 0.3783], ["O", 0.1317, 0.1981, 0.7693], ["O", 0.8608, 0.3801, 0.0023]]}, "run_times": ["r²SCAN and HSE06 on the channel's crystal in our DFT code (8 atoms): 8 s on 16 vCPUs (Intel Xeon).", "melt, quench and vibrations of the glass with PET-MAD, 6 runs (114 atoms): 2,612 to 3,048 s each on 4 vCPUs (AMD EPYC).", "r²SCAN relaxation of the glass in our DFT code, 6 runs (114 atoms): 104 to 600 s each on 16 vCPUs (AMD EPYC, Intel Xeon).", "levels of the glass in our DFT code, once with HSE06 and twice with dielectric-dependent PBE0, 6 runs (114 atoms): 201 to 953 s each on 16 vCPUs (AMD EPYC).", "melt and quench of the insulator on the channel with PET-MAD, 10 runs (286 atoms): 925 to 2,164 s each on 16 vCPUs (AMD EPYC, Intel Xeon).", "r²SCAN relaxation of the stack in our DFT code, 10 runs (382 atoms): 219 to 510 s each on 16 vCPUs (Intel Xeon)."]}